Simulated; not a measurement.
{"formula": "Ba2SnAs2", "space_group": "P4/mbm", "property": "orbital make-up of the electronic states", "method": {"name": "r²SCAN+rVV10, with Löwdin's projections of the states", "program": "our DFT code", "known_error": "In our tests on 61 crystals, our DFT code and VASP agreed within 0.05 eV on a centre and 1 point on a share nine times in ten, but another choice of orbitals often changes a share by 10 to 60% of itself, and typically moves a centre by 0.1 eV, or by 0.3 for an early metal's d and 0.7 for a metal's p."}, "notes": ["Our DFT code projects the states on free atoms' orbitals, made orthogonal by Löwdin's method, and our own script averages over energy, so counts and shares are approximate.", "A shell's centre is the mean energy of the middle 80% of its filled states, over all its element's atoms, and its marks are the means around their 10% and 90% points. Its count includes its share of the bonds, so a formally empty shell has one too.", "Energies are from the Fermi level, and states are counted down to −17 eV. A shell may have gaps between its marks, so its centre is a mean and needn't be a level. Weight in a distant band can pull a mark far out, and the centre too.", "Densities of states are of both spins, and are converged to about 5%, except beside narrow peaks and in dips. Those at the Fermi level are averaged over about 0.1 eV, so beside a steep edge they take in its tail.", "The rest of the states lies in shells that aren't named, such as most elements' outer s, or in no orbital, as between the atoms. Most metals' empty p shells aren't projected on, so their neighbours' counts and shares take in part of that weight.", "The empty d shell of Ba is projected on for the shares, and not for the counts.", "The d shell of Ba is wide enough to take in part of the neighbours' states, so its weight at the Fermi level can be too high.", "These states are calculated without spin–orbit coupling, which would split Ba 5p and Sn 5p."], "values": {"filled_shells": {"Ba 5p": {"electrons_per_atom": 6.0, "centre_eV": -13.99, "lower_mark_eV": -14.5, "upper_mark_eV": -13.1}, "Sn 5s": {"electrons_per_atom": 1.8, "centre_eV": -6.85, "lower_mark_eV": -8.3, "upper_mark_eV": -2.8}, "Sn 5p": {"electrons_per_atom": 2.9, "centre_eV": -2.13, "lower_mark_eV": -6.9, "upper_mark_eV": -0.4}, "As 4s": {"electrons_per_atom": 1.8, "centre_eV": -10.86, "lower_mark_eV": -13.2, "upper_mark_eV": -7.5}, "As 4p": {"electrons_per_atom": 4.1, "centre_eV": -2.91, "lower_mark_eV": -6.5, "upper_mark_eV": -1.5}}, "states_at_the_fermi_level_per_eV_per_atom": 0.49, "mean_states_per_eV_per_atom_in_ranges_from_the_fermi_level": {"−1.5 to 0 eV": 0.3, "−0.3 to 0 eV": 0.4, "0 to 0.3 eV": 0.47, "0 to 1.5 eV": 0.51}, "shares_at_the_fermi_level_percent": {"Ba 5d": 44, "Sn 5p": 25, "As 4p": 21, "As 4s": 4, "Sn 5s": 2, "the rest": 5}, "states_at_the_fermi_level_per_eV_per_atom_of_its_element": {"Ba 5d": 0.53, "Sn 5s": 0.04, "Sn 5p": 0.62, "As 4s": 0.043, "As 4p": 0.25}}, "structure": {"cell": {"a": 7.931, "c": 4.863}, "sites": [["Ba", "4g", 0.1822, 0.6822, 0], ["Sn", "2b", 0, 0, 0.5], ["As", "4h", 0.3876, 0.8876, 0.5]], "relaxed_in": "r²SCAN+rVV10", "starting_structure": "a calculated one from the Alexandria database"}, "ground_state": {"method": "r²SCAN+rVV10", "program": "our DFT code", "energy_above_hull_meV_per_atom": 112, "magnetic_order": "none"}, "notes_on_the_results": {"notes": ["Within 1.5 eV of the Fermi level the density of states, per eV and atom and averaged over about 0.1 eV, is highest (0.67) at +1.20 eV. Within 1.5 eV of the Fermi level it is lowest (0.17) at −0.65 eV.", "The remaining notes are on the crystal's structure and ground state.", "Another structure of this formula, one built by analogy with a form of Ba₂GeAs₂, in space group P2_1/c, lies 100 meV per atom below the crystal."]}, "run_times": {"this_property": ["Our DFT code, r²SCAN+rVV10 single point with density of states, 2 runs (10 atoms, 175 k-points, 1,134-point k-mesh for the density of states): 33 to 57 s each on 16 vCPUs (Intel Xeon).", "Of these, the runs added for the analysis of the shells (methods run: r²SCAN+rVV10) used 8.8 vCPU-minutes.", "Of these, the runs added for the analysis of the Fermi level (methods run: r²SCAN+rVV10) used 15 vCPU-minutes.", "A calculation may also rest on runs that weren't added for it."]}}